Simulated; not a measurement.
{"formula": "IrI2Br", "space_group": "C2/m", "property": "band gap", "method": {"name": "HSE06, without phonons or spin–orbit coupling, but for the values that name the coupling", "program": "dft", "known_error": "In our tests on nine compounds of Pd, Pt or Ir without moments, none an oxide, fluoride or chloride, HSE06 missed the measured gap by 0.3 eV on average, either way."}, "notes": ["In our tests on eight semiconductors of Ru or Ir, HSE06's gaps were 0.3 eV wider than measured on average, and r²SCAN's were the nearer in six.", "HSE06's band edges were sought on its k-mesh, at points where the ground state's bands lie at or near their edges, and where its own levels pointed to a narrower gap. So a place that symmetry doesn't fix is usually taken from those bands, and is only rough.", "The change that spin–orbit coupling makes to the gap is from HSE06 made self-consistent with it.", "Coordinates of k are in the reciprocal axes of the conventional cell."], "values": {"band_gap_eV": 2.22, "gap_type": "indirect", "valence_top_at": "zone-boundary point k = (0.5, 0.5, 0)", "conduction_bottom_at": "near k = (0.11, 1, 0.39)", "least_direct_gap_eV": 2.36, "least_direct_gap_at": "near k = (0.07, 1, 0.41)", "band_gap_with_spin_orbit_eV": 2.18, "least_direct_gap_with_spin_orbit_eV": 2.29}, "structure": {"cell": {"a": 6.757, "b": 11.421, "c": 6.744, "beta": 108.28}, "sites": [["Ir", "4g", 0, 0.1641, 0], ["I", "8j", 0.2455, 0.3255, 0.2317], ["Br", "4i", 0.21, 0, 0.2211]], "relaxed_in": "r²SCAN+rVV10", "starting_structure": "a calculated one from the Open Quantum Materials Database"}, "ground_state": {"method": "r²SCAN+rVV10", "program": "dft", "energy_above_hull_meV_per_atom": 7, "band_gap_eV": 1.36, "band_gap_with_spin_orbit_eV": 1.32, "magnetic_order": "none"}, "run_times": {"this_property": ["HSE06 single point with band energies, 2 runs (8 atoms): 24 s (3×3×3 k-mesh, bands at 3 k-points) and 49 s (4×4×4 k-mesh, bands at 4 k-points) on 16 vCPUs (Intel Xeon).", "HSE06+SOC single point with band energies (8 atoms, 3×3×3 k-mesh, bands at 3 k-points): 2.5 min on 16 vCPUs (Intel Xeon).", "Together these used 59 vCPU-minutes."]}}